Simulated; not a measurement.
{"formula": "KCo2S2", "space_group": "I4/mmm", "property": "magnetocrystalline anisotropy and orbital moments", "method": {"name": "r²SCAN with spin–orbit coupling, in the projected form, by second variation, summed by tetrahedra", "program": "dft", "known_error": "On 20 ferromagnetic metals in our tests, given their measured structures and orders, it had the measured easy direction for 16 and the anisotropy constant within a factor of two for 10, but another order can reverse its sign. r²SCAN has no unique form for spins that can tilt. On 60 random magnets with small cells, in the DFT code but with smearing, older PAW data and coarser k-meshes, the spin–orbit part in its multicollinear form, which we trust less, differed from the projected form's by a median of 21%, and had the other sign for 6. In the projected form, second variation came within 10% of self-consistent runs for 56 of the 58 of those that had both."}, "notes": ["In the calculated order, spins are parallel out to 5.80 Å, and opposed in all of the Co–Co pairs at 6.85 Å and in 2/3 at 7.33 Å. The real crystal's pattern can be another.", "The anisotropy is for 0 K, and includes the dipolar energy. We haven't tested the orbital moments against measurements.", "The remaining notes are on the crystal's structure and ground state.", "r²SCAN can give a metal moments that are too large, or that the real one lacks, and can choose the wrong order.", "r²SCAN puts the magnetic metals Cr, Fe and Co too low in energy beside many of their compounds, so this crystal's energy above the hull may be too high."], "caution": "The crystal's structure or ground state is in some doubt; see the notes after the results.", "structure": {"cell": {"a": 3.668, "c": 13.709}, "sites": [["K", "2a", 0, 0, 0], ["Co", "4d", 0, 0.5, 0.25], ["S", "4e", 0, 0, 0.3549]], "relaxed_in": "r²SCAN", "starting_structure": "a calculated one from the Materials Project"}, "values": {"anisotropy_constant_MJ_per_m3": -0.83, "anisotropy_energy_meV_per_magnetic_atom": -0.24, "easy_plane_at_right_angles_to": "c", "direction_is_clear_of_the_k_point_error": true, "orbital_moments_μB": {"spins along c": {"Co": 0.08, "S": 0.002}, "spins along a": {"Co": 0.091, "S": 0.002}}}, "ground_state": {"method": "r²SCAN", "program": "dft", "energy_above_hull_meV_per_atom": 17, "magnetic_order": "antiferromagnetic", "kind_of_order_is_decided_in_this_method": false}, "notes_on_the_results": {"notes": ["Spin–orbit coupling is added to the collinear state by second variation. In r²SCAN the spin moments within atomic spheres are Co ±2.21, S ±0.20 μB.", "The spins lie in the plane at right angles to c. Along c they cost 0.239 meV per magnetic atom more, so K = −0.83 MJ/m³, to within about 0.02 from the k-points and how they are summed.", "In meV per magnetic atom, the energy along a less that along c is made of −0.140 from spin–orbit coupling in second variation with smearing, +0.004 from removing the smearing and −0.102 from the dipolar fields between the atoms (without a sample's shape). Half the change in each element's spin–orbit energy is K −0.002, Co −0.147, S +0.017. That splits what two elements cause together equally between them, and would add up to the first part if second order were exact.", "Orbital moments are means over a site's atoms, projected on orthogonalised (Löwdin) atomic orbitals, in second variation, and positive where parallel to the atom's spin.", "The dipolar part is summed over the spin density of the run without spin–orbit coupling. It leaves out each atom's field on itself, taking an atom to be all the points that lie nearest to it. With touching spheres as the atoms, it would be −0.101 meV per magnetic atom, in place of −0.102.", "In its projected form, r²SCAN sees the spin density only along the direction that is being tested, so a tilt of the spins away from that direction has no exchange field.", "The finest k-mesh has 1,600 points. The directions' energies are summed on it by tetrahedra, which have no smearing but converge more slowly with the k-mesh. The density, the spin and orbital moments and the elements' shares have a Gaussian smearing of 0.1 eV. The PAW data and the cutoff, of 561 eV, are the defaults of the DFT code.", "The remaining notes are on the crystal's structure and ground state.", "The magnetic order is undecided, since the lowest states are too close to rank with confidence.", "The Co ions lie on a symmetry axis and, by a rough count from the net moment, may have their d level partly filled, and no run started from a Jahn–Teller distortion that alternates from ion to ion. So r²SCAN could have missed a gap that needs such a distortion, or an order of the orbitals or charges."]}, "run_times": {"this_property": ["r²SCAN single point (10 atoms, 200 k-points, spin-polarised): 17 s on 4 vCPUs (Intel Xeon).", "NumPy and SciPy, dipolar sum over the spin density: 4 s on 4 vCPUs (Intel Xeon).", "r²SCAN single point with force-theorem magnetic anisotropy, continued from the converged state (10 atoms, 200 k-points, 1,600-point k-mesh for the non-self-consistent bands, spin-polarised): 2.8 min on 4 vCPUs (Intel Xeon).", "Together these used 12 vCPU-minutes."]}}